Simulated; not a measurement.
{"material": "amorphous Si₆₀La₂₆Al₁₄ oxide", "family": "silicate glasses and oxynitrides", "design": {"base": "Si", "second": "La", "second_percent": 26, "third": "Al", "third_percent": 14, "fourth": null, "fourth_percent": 0, "nitrogen": 0}, "nominal_atomic_percent": {"Al": 5.0, "La": 9.29, "O": 64.29, "Si": 21.43}, "method": "One cell of this glass, which learned potentials quenched from the melt and DFT then relaxed. One cell's values scatter about the glass's. Springs kept the hot anions from pairing. So fast a quench leaves more disorder than a real glass has, and the composition may really crystallise or unmix. VASP then calculated the cells in r²SCAN+rVV10 at one k-point, without spin. A learned potential proposes how the ions follow a strain or a field, and directions in which it slides are pinned. That can leave one cell's modulus a fifth too high. The moduli are Voigt's averages, an upper bound. Neighbours are counted within 1.32 times the cation's usual distance to its three nearest anions, and their means are over the cations. The mean bond length averages each kind of bond's median. The formation energy is from the elements' crystals and molecules, with no correction. The electrons' responses are plain r²SCAN's. The spectrum is of independent electrons on a finer mesh, with the empty bands raised by HSE06's shift. Tauc's line is fitted where α is 30,000 to 200,000 per cm, and no gap is given where it ends well below the cells' lowest transitions. The index is at 633 nm, from ε∞ in a finite field, with that spectrum's dispersion.", "check_against_measurements": {"summary": "Against measurements on dense films and bulk glasses of oxides and oxynitrides, this method's mean error, and its root-mean-square error in a change, were: density 1% low and 5% (45 cases); Young's modulus 18% low and 21% (29 cases); index 1% high and 3% (34 cases); dielectric constant κ 3% low and 37% (76 cases); Tauc gap 13% low and 23% (31 cases, and 1 with no value). Over amorphous materials of all sorts, they were 1% high and 2% for 50 bond lengths, and 1% high and 13% for 53 coordination numbers. No formation energy or thermal conductivity was compared.", "properties": {"density": {"bar": "met", "least_change_taken_as_resolved": "12%"}, "Young's modulus": {"bar": "missed, with an error in a change of 21% (23% among films), against a bar of 11% and 64% for predicting no change", "least_change_taken_as_resolved": "26%"}, "refractive index": {"bar": "missed, with an error in a change of 4.1% among films, against a bar of 3.5% and 19% for predicting no change", "least_change_taken_as_resolved": "7%"}, "dielectric constant κ": {"bar": "missed, with an error in a change of 37% (45% among films), against a bar of 15% and 90% for predicting no change", "least_change_taken_as_resolved": "57%"}, "Tauc gap": {"bar": "missed, with an error in a change of 23%, against a bar of 9% and 39% for predicting no change", "least_change_taken_as_resolved": "26%"}, "mean bond length": {"bar": "missed, with an error in a change of 2.7% among films, against a bar of 2% and 22% for predicting no change", "least_change_taken_as_resolved": "4%"}, "mean coordination number": {"bar": "missed, with an error in a change of 13% (15% among films), against a bar of 10% and 69% for predicting no change", "least_change_taken_as_resolved": "17%"}}}, "atoms_in_the_cell": {"Al": 5, "La": 9, "O": 63, "Si": 21}, "density_g_per_cm3": 3.598, "youngs_modulus_gpa": 81.812, "mean_coordination": 4.771, "mean_bond_length_angstrom": 1.982, "formation_energy_ev_per_atom": -3.216, "static_dielectric_constant": 9.031, "refractive_index": 1.668, "tauc_gap_ev": 6.333, "bulk_modulus_gpa": 63.489, "shear_modulus_gpa": 31.828, "electronic_dielectric_constant": 2.742, "hse06_gap_between_levels_at_gamma_ev": 5.784, "failures": [], "structure_from_the_learned_potential": {"cubic_cell_side_angstrom": 11.162, "positions_angstrom": {"Al": [[7.509, 1.279, 8.552], [2.955, 3.362, 0.66], [1.196, 7.294, 6.2], [4.081, 6.837, 5.2], [8.374, 6.755, 2.649]], "La": [[1.601, 8.837, 3.145], [5.82, 8.784, 9.328], [3.552, 3.186, 5.693], [6.011, 5.118, 1.44], [10.862, 0.639, 1.897], [5.495, 0.82, 0.634], [2.049, 6.576, 10.094], [9.262, 4.092, 5.042], [9.471, 5.276, 10.61]], "O": [[0.001, 9.521, 1.248], [9.188, 6.386, 4.187], [11.041, 7.913, 5.202], [8.495, 5.505, 1.485], [4.893, 9.707, 0.121], [8.497, 6.483, 9.106], [8.806, 8.302, 1.989], [4.179, 6.918, 8.813], [8.792, 10.743, 3.122], [6.627, 6.952, 2.896], [2.239, 3.818, 10.29], [5.351, 7.206, 0.221], [10.65, 3.537, 7.119], [10.944, 2.605, 3.71], [11.034, 7.168, 11.001], [1.46, 7.86, 7.862], [0.858, 5.576, 6.321], [5.579, 2.206, 4.694], [3.315, 4.814, 1.595], [8.952, 7.236, 6.721], [6.428, 6.716, 7.652], [0.605, 10.564, 4.64], [7.909, 2.039, 4.538], [2.525, 2.001, 3.646], [0.24, 1.176, 6.726], [9.168, 1.731, 8.301], [4.332, 8.312, 2.474], [1.232, 3.022, 1.563], [2.793, 8.102, 0.418], [3.365, 1.719, 1.103], [7.058, 4.559, 10.537], [6.571, 9.506, 2.895], [5.249, 4.379, 8.547], [4.307, 5.604, 6.478], [2.039, 3.655, 7.709], [0.784, 9.343, 9.837], [0.293, 5.265, 8.972], [1.832, 4.362, 3.871], [4.518, 0.236, 2.734], [7.637, 10.88, 9.413], [9.673, 0.682, 11.102], [3.083, 1.542, 9.167], [8.514, 8.814, 4.784], [7.115, 4.357, 3.787], [4.769, 3.486, 11.06], [6.477, 2.163, 9.656], [11.114, 9.863, 7.255], [6.918, 10.898, 5.126], [7.668, 10.427, 0.757], [4.002, 5.686, 3.862], [9.424, 11.112, 5.723], [6.729, 1.563, 7.036], [1.667, 6.646, 2.611], [2.569, 7.688, 5.238], [0.475, 2.181, 9.152], [6.456, 2.481, 2.089], [3.687, 1.237, 6.704], [2.369, 10.417, 8.003], [5.317, 8.028, 4.906], [8.138, 4.784, 6.889], [9.426, 9.234, 10.392], [4.866, 10.725, 8.585], [1.871, 11.062, 2.238]], "Si": [[2.007, 2.743, 9.124], [6.732, 1.288, 5.505], [1.233, 3.015, 3.173], [3.57, 0.364, 8.066], [4.329, 8.33, 0.81], [5.715, 8.209, 3.374], [6.734, 2.833, 3.601], [8.029, 6.215, 7.603], [11.036, 10.918, 5.998], [7.987, 9.644, 2.144], [9.473, 7.598, 5.256], [8.716, 10.667, 10.622], [1.141, 9.412, 8.261], [3.103, 0.888, 2.507], [0.641, 4.622, 7.57], [5.894, 3.659, 9.89], [2.673, 5.484, 2.945], [5.023, 5.88, 7.915], [10.891, 8.781, 10.997], [10.643, 2.045, 7.862], [8.412, 10.41, 4.712]]}}, "structure_relaxed_by_dft": {"cubic_cell_side_angstrom": 11.124, "positions_angstrom": {"Al": [[7.503, 1.242, 8.517], [2.941, 3.303, 0.655], [1.133, 7.232, 6.194], [4.027, 6.803, 5.144], [8.3, 6.682, 2.685]], "La": [[1.577, 8.742, 3.087], [5.924, 8.667, 9.349], [3.546, 3.117, 5.704], [5.936, 5.123, 1.392], [10.886, 0.615, 2.03], [5.541, 0.85, 0.622], [2.072, 6.454, 10.136], [9.24, 4.1, 5.185], [9.282, 5.538, 10.485]], "O": [[0.037, 9.507, 1.246], [9.128, 6.341, 4.224], [10.965, 7.907, 5.2], [8.407, 5.502, 1.44], [4.846, 9.732, 0.107], [8.1, 6.92, 9.139], [8.786, 8.223, 2.015], [4.141, 6.768, 8.836], [8.737, 10.702, 3.115], [6.558, 6.925, 2.893], [2.202, 3.7, 10.253], [5.304, 7.237, 0.243], [10.601, 3.439, 7.187], [10.927, 2.686, 3.81], [11.033, 7.214, 10.892], [1.464, 7.793, 7.851], [0.683, 5.532, 6.334], [5.59, 2.289, 4.667], [3.291, 4.799, 1.518], [8.874, 7.299, 6.733], [6.285, 6.647, 7.435], [0.446, 10.554, 4.444], [7.915, 2.035, 4.5], [2.514, 1.942, 3.676], [0.262, 1.162, 6.57], [9.202, 1.531, 8.271], [4.272, 8.353, 2.468], [1.257, 2.982, 1.617], [2.734, 8.089, 0.432], [3.399, 1.696, 1.13], [6.955, 4.662, 10.388], [6.542, 9.466, 2.905], [5.192, 4.275, 8.4], [4.154, 5.547, 6.409], [2.015, 3.632, 7.699], [0.838, 9.432, 9.771], [0.242, 5.215, 9.009], [1.946, 4.336, 3.891], [4.63, 0.313, 2.777], [7.604, 10.852, 9.442], [9.592, 0.705, 0.112], [3.216, 1.509, 9.067], [8.414, 8.768, 4.747], [7.174, 4.411, 3.866], [4.74, 3.465, 10.97], [6.512, 2.176, 9.618], [0.062, 9.826, 7.144], [6.841, 10.885, 5.117], [7.616, 10.294, 0.748], [4.035, 5.758, 3.721], [9.342, 11.013, 5.745], [6.777, 1.641, 6.997], [1.578, 6.543, 2.533], [2.487, 7.591, 5.186], [0.582, 1.943, 9.065], [6.465, 2.601, 2.069], [3.792, 1.151, 6.613], [2.482, 10.327, 7.926], [5.241, 8.023, 4.9], [8.27, 4.847, 7.198], [9.463, 9.27, 10.338], [5.002, 10.63, 8.487], [1.988, 10.943, 2.25]], "Si": [[2.057, 2.633, 9.068], [6.704, 1.323, 5.473], [1.257, 3.011, 3.228], [3.694, 0.293, 7.989], [4.27, 8.375, 0.804], [5.655, 8.192, 3.37], [6.772, 2.903, 3.592], [7.907, 6.345, 7.633], [10.975, 10.859, 5.889], [7.959, 9.566, 2.155], [9.399, 7.592, 5.251], [8.695, 10.655, 10.639], [1.217, 9.376, 8.199], [3.17, 0.859, 2.539], [0.589, 4.567, 7.601], [5.854, 3.648, 9.789], [2.674, 5.465, 2.885], [4.926, 5.796, 7.827], [10.933, 8.832, 10.919], [10.657, 1.906, 7.819], [8.324, 10.368, 4.7]]}}, "run_times": ["melt and quench on the learned potential PET-MAD-S 1.6 (with VASP's single points, to correct its pressure), 6 runs (98 atoms): 7,410 to 9,268 s each on 4 vCPUs (AMD EPYC).", "r²SCAN+rVV10 relaxation in VASP, 6 runs (98 atoms): 328 to 993 s each on 16 vCPUs (AMD EPYC, Intel Xeon).", "r²SCAN response to a field in VASP, 4 runs (98 atoms): 1,508 to 2,948 s each on 16 vCPUs (AMD EPYC).", "r²SCAN+rVV10 force constants in VASP, 4 runs (98 atoms): 597 to 843 s each on 16 vCPUs (AMD EPYC).", "r²SCAN+rVV10 elastic constants in VASP, 6 runs (98 atoms): 956 to 1,420 s each on 16 vCPUs (AMD EPYC, Intel Xeon).", "HSE06 levels in VASP, 4 runs (98 atoms): 192 to 296 s each on 16 vCPUs (AMD EPYC).", "r²SCAN optical spectrum in VASP, 4 runs (98 atoms): 544 to 1,202 s each on 16 vCPUs (AMD EPYC, Intel Xeon)."]}